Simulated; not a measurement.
{"formula": "MgNb2Ir2", "space_group": "P4/mbm", "property": "orbital make-up of the electronic states", "method": {"name": "r²SCAN, with Löwdin's projections of the states", "program": "our DFT code", "known_error": "In our tests on 61 crystals, our DFT code and VASP agreed within 0.05 eV on a centre and 1 point on a share nine times in ten, but another choice of orbitals often changes a share by 10 to 60% of itself, and typically moves a centre by 0.1 eV, or by 0.3 for an early metal's d and 0.7 for a metal's p."}, "notes": ["Our DFT code projects the states on free atoms' orbitals, made orthogonal by Löwdin's method, and our own script averages over energy, so counts and shares are approximate.", "A shell's centre is the mean energy of the middle 80% of its filled states, over all its element's atoms, and its marks are the means around their 10% and 90% points. Its count includes its share of the bonds, so a formally empty shell has one too.", "Energies are from the Fermi level, and states are counted down to −12 eV, or −17 for Nb 4d. A shell may have gaps between its marks, so its centre is a mean and needn't be a level. Weight in a distant band can pull a mark far out, and the centre too.", "Densities of states are of both spins, and are converged to about 5%, except beside narrow peaks and in dips. Those at the Fermi level are averaged over about 0.1 eV, so beside a steep edge they take in its tail.", "The rest of the states lies in shells that aren't named, such as most elements' outer s, or in no orbital, as between the atoms. Most metals' empty p shells aren't projected on, so their neighbours' counts and shares take in part of that weight.", "These states are calculated without spin–orbit coupling, which would split Ir 5d."], "structure": {"cell": {"a": 7.651, "c": 2.954}, "sites": [["Mg", "2a", 0, 0, 0], ["Nb", "4h", 0.164, 0.664, 0.5], ["Ir", "4g", 0.3693, 0.8693, 0]], "relaxed_in": "r²SCAN", "starting_structure": "a calculated one from the Alexandria database"}, "values": {"filled_shells": {"Nb 4d": {"electrons_per_atom": 4.3, "centre_eV": -2.8, "lower_mark_eV": -5.4, "upper_mark_eV": -0.5}, "Ir 5d": {"electrons_per_atom": 7.9, "centre_eV": -3.46, "lower_mark_eV": -5.2, "upper_mark_eV": -1.6}}, "states_at_the_fermi_level_per_eV_per_atom": 0.62, "mean_states_per_eV_per_atom_in_ranges_from_the_fermi_level": {"−1.5 to 0 eV": 0.65, "−0.3 to 0 eV": 0.68, "0 to 0.3 eV": 0.48, "0 to 1.5 eV": 0.66}, "shares_at_the_fermi_level_percent": {"Nb 4d": 59, "Ir 5d": 24, "the rest": 17}, "states_at_the_fermi_level_per_eV_per_atom_of_its_element": {"Nb 4d": 0.91, "Ir 5d": 0.37}}, "ground_state": {"method": "r²SCAN", "program": "our DFT code", "energy_above_hull_meV_per_atom": 82, "magnetic_order": "none"}, "notes_on_the_results": {"notes": ["Within 1.5 eV of the Fermi level the density of states, per eV and atom and averaged over about 0.1 eV, is highest (1.21) at +1.35 eV. Within 1.5 eV of the Fermi level it is lowest (0.40) at −1.35 eV."]}, "run_times": {"this_property": ["Our DFT code, r²SCAN single point with density of states (10 atoms, 300 k-points, 1,782-point k-mesh for the density of states): 19 s on 16 vCPUs (AMD EPYC)."]}}